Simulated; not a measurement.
{"formula": "BeSnAsP", "space_group": "I2_12_12_1", "property": "point defect", "of": {"defect": "P vacancy"}, "method": {"name": "HSE06 supercell at one k-point, with the atoms held where r²SCAN left them after a search in PBEsol, and corrected for its size", "program": "VASP 6.6.1, with our DFT code for the band gap and the permittivities, and pydefect 0.10.1 for the correction", "known_error": "Seven anion vacancies' levels were 0.5 eV from measured ones on average."}, "notes": ["Charges from +3 to −1 were calculated, in a supercell of 48 atoms whose images lie 10.3 Å apart. There, at one mean-value k-point, away from Γ, VASP relaxed twelve defect structures with PBEsol, and then, with r²SCAN, the best at each charge that the defect held. A relaxation stops, often at its first step in the second functional, once it is predicted to gain under 4 meV more in the first or 8 meV in the second, and that gain is counted. One that runs out of steps may have up to 50 meV left. The size correction (after Kumagai and Oba) uses a static permittivity of 12.4 to 12.6 by axis."], "values": {"host_band_gap_eV": 1.38, "stable_charges": [1, 0, -1], "transition_levels": [{"charges": "+1/0", "above_valence_band_eV": 0.56, "below_conduction_band_eV": 0.82}, {"charges": "0/-1", "above_valence_band_eV": 0.87, "below_conduction_band_eV": 0.51}]}, "structure": {"cell": {"a": 5.509, "b": 5.508, "c": 11.087}, "sites": [["Be", "4c", 0, 0.25, 0.1321], ["Sn", "4c", 0, 0.25, 0.6268], ["As", "4b", 0.25, 0.443, 0], ["P", "4a", 0.2026, 0, 0.25]], "relaxed_in": "r²SCAN", "starting_structure": "a calculated one from the Open Quantum Materials Database"}, "ground_state": {"method": "r²SCAN", "program": "our DFT code", "energy_above_hull_meV_per_atom": 8, "magnetic_order": "none"}, "notes_on_the_results": {"notes": ["VASP then ran HSE06 on three of the defect's structures and on the perfect cell, with the atoms held. Those are the states that were stable in r²SCAN or might become so, and the hybrid hasn't tested any other charge. The valence-band top is the perfect cell's highest level, moved by r²SCAN's step from its k-point to the true top, and the gap of 1.4 eV is HSE06's by our DFT code. These values leave out spin–orbit coupling, which narrows the ground state's gap by 0.04 eV.", "As the Fermi level rises through the gap, the defect's charge goes from +1 to 0, then −1. (+1/0) lies 0.56 eV above the valence-band top and 0.82 eV below the conduction-band bottom. (0/−1) lies 0.87 eV above the valence-band top and 0.51 eV below the conduction-band bottom.", "Counting from the valence-band top, the study from r²SCAN's energies, in the same gap, has (+1/0) at 0.48 eV; (0/−1) at 0.85 eV.", "At a charge of +1, its 2 nearest Be (at first 2.20 Å away) move about 0.5 Å outwards, and its 2 nearest Sn (at first 2.54 Å away) move about 0.25 Å inwards. At a charge of 0, with one unpaired electron and 71% of the atoms' spin on two Sn and two As, its 2 nearest Be (at first 2.20 Å away) move about 0.45 Å outwards, and its 2 nearest Sn (at first 2.54 Å away) move about 0.3 Å inwards. At a charge of −1, its 2 nearest Be (at first 2.20 Å away) move about 0.35 Å outwards, and its 2 nearest Sn (at first 2.54 Å away) move about 0.4 Å inwards.", "The remaining notes are on the crystal's structure and ground state.", "At its size, the gap in r²SCAN is typically 20 to 40% too narrow, by our tests, and can be under half the real one."]}, "run_times": {"this_property": ["Our DFT code, r²SCAN single point (8 atoms, 48 k-points): 8 s on 4 vCPUs (AMD EPYC).", "Our DFT code, HSE06 single point with band energies (8 atoms, 5×5×5 k-mesh, bands at 4 k-points): 99 s on 16 vCPUs (AMD EPYC).", "Our DFT code, r²SCAN single point with band energies (8 atoms, 128 k-points, bands at 4 k-points): 10 s on 4 vCPUs (AMD EPYC).", "Our DFT code, r²SCAN DFPT Γ-point phonons, permittivity and Born charges with their ground state (8 atoms, 128 k-points, 432-point k-mesh for the density and further k-points of its own for the field's response): 3.2 min on 16 vCPUs (AMD EPYC).", "pydefect, finite-size charge corrections, 13 runs: 2 to 3 s each on 4 vCPUs (AMD EPYC), summing to 28 s.", "Its runs, timed or not, include those on the perfect crystal, and the semilocal search for the defect's structures."]}}